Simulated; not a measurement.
{"formula": "CaY2InO", "space_group": "P4/mmm", "property": "orbital make-up of the electronic states", "method": {"name": "r²SCAN, with Löwdin's projections of the states", "program": "our DFT code", "known_error": "In our tests on 61 crystals, our DFT code and VASP agreed within 0.05 eV on a centre and 1 point on a share nine times in ten, but another choice of orbitals often changes a share by 10 to 60% of itself, and typically moves a centre by 0.1 eV, or by 0.3 for an early metal's d and 0.7 for a metal's p."}, "notes": ["Our DFT code projects the states on free atoms' orbitals, made orthogonal by Löwdin's method, and our own script averages over energy, so counts and shares are approximate.", "A shell's centre is the mean energy of the middle 80% of its filled states, over all its element's atoms, and its marks are the means around their 10% and 90% points. Its count includes its share of the bonds, so a formally empty shell has one too.", "What a shell has below the lowest energy that is counted, as in the 2s bands of N, O and F, is left out, so its count can be short.", "Energies are from the Fermi level, and states are counted down to −12 eV, or −17 for In 5s. A shell may have gaps between its marks, so its centre is a mean and needn't be a level. Weight in a distant band can pull a mark far out, and the centre too.", "Densities of states are of both spins, and are converged to about 5%, except beside narrow peaks and in dips. Those at the Fermi level are averaged over about 0.1 eV, so beside a steep edge they take in its tail.", "The rest of the states lies in shells that aren't named, such as most elements' outer s, or in no orbital, as between the atoms. Most metals' empty p shells aren't projected on, so their neighbours' counts and shares take in part of that weight.", "The empty d shell of Ca is projected on for the shares, and not for the counts.", "The d shells of Ca and Y are wide enough to take in part of the neighbours' states, so their weight in the filled states and at the Fermi level can be too high.", "These states are calculated without spin–orbit coupling, which would split In 5p."], "structure": {"cell": {"a": 4.788, "c": 4.788}, "sites": [["Ca", "1a", 0, 0, 0], ["Y", "2e", 0, 0.5, 0.5], ["In", "1c", 0.5, 0.5, 0], ["O", "1b", 0, 0, 0.5]], "relaxed_in": "r²SCAN", "starting_structure": "a calculated one from the Alexandria database"}, "values": {"filled_shells": {"Y 4d": {"electrons_per_atom": 2.0, "centre_eV": -2.39, "lower_mark_eV": -6.4, "upper_mark_eV": -0.3}, "In 5s": {"electrons_per_atom": 1.2, "centre_eV": -6.06, "lower_mark_eV": -6.9, "upper_mark_eV": -4.9}, "In 5p": {"electrons_per_atom": 2.9, "centre_eV": -1.97, "lower_mark_eV": -3.0, "upper_mark_eV": -1.3}, "O 2p": {"electrons_per_atom": 5.0, "centre_eV": -6.31, "lower_mark_eV": -7.0, "upper_mark_eV": -5.7}}, "states_at_the_fermi_level_per_eV_per_atom": 0.4, "mean_states_per_eV_per_atom_in_ranges_from_the_fermi_level": {"−1.5 to 0 eV": 0.4, "−0.3 to 0 eV": 0.34, "0 to 0.3 eV": 0.52, "0 to 1.5 eV": 0.89}, "shares_at_the_fermi_level_percent": {"Y 4d": 79, "Ca 3d": 15, "O 2p": 1, "In 5p": 1, "the rest": 4}, "states_at_the_fermi_level_per_eV_per_atom_of_its_element": {"Ca 3d": 0.31, "Y 4d": 0.79, "In 5s": 0.001, "In 5p": 0.016, "O 2p": 0.022}}, "ground_state": {"method": "r²SCAN", "program": "our DFT code", "energy_above_hull_meV_per_atom": 15, "magnetic_order": "none"}, "notes_on_the_results": {"notes": ["Within 1.5 eV of the Fermi level the density of states, per eV and atom and averaged over about 0.1 eV, is highest (1.30) at +1.40 eV. Within 1.5 eV of the Fermi level it is lowest (0.068) at −0.80 eV."]}, "run_times": {"this_property": ["Our DFT code, r²SCAN single point with density of states, 2 runs (5 atoms, 8×8×8 k-mesh, 14×14×14 k-mesh for the density of states): 29 to 31 s each on 4 vCPUs (AMD EPYC).", "Of these, the runs added for the analysis of the shells (methods run: r²SCAN) used 1.9 vCPU-minutes.", "Of these, the runs added for the analysis of the Fermi level (methods run: r²SCAN) used 2.1 vCPU-minutes.", "A calculation may also rest on runs that weren't added for it."]}}